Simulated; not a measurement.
{"formula": "MgNiPt6", "space_group": "P4/mmm", "property": "magnetic moments under pressure", "method": {"name": "r²SCAN, from cells of slightly less and more volume with the shape and atoms relaxed, at 0 K", "program": "dft", "known_error": "In our tests of r²SCAN on three strongly magnetic metals, the net moment's fall with pressure was within 12% of the measured one in two of them, but three times too small in YFe₂, and in 29 crystals whose d ln m/d ln V was 1 or more, another meta-GGA found no magnetic order in half, and typically differed by a factor of two in the rest."}, "notes": ["The values leave out spin–orbit coupling.", "The remaining notes are on the crystal's structure and ground state.", "r²SCAN can give a metal moments that are too large, or that the real one lacks, and can choose the wrong order."], "caution": "Some of these results are doubtful; see the notes after them.", "values": {"log_moment_slope_with_log_volume": 1.62, "hydrostatic_bulk_modulus_GPa": 222}, "structure": {"cell": {"a": 3.887, "c": 7.806}, "sites": [["Mg", "1a", 0, 0, 0], ["Ni", "1b", 0, 0, 0.5], ["Pt", "1c", 0.5, 0.5, 0], ["Pt", "1d", 0.5, 0.5, 0.5], ["Pt", "4i", 0, 0.5, 0.2558]], "relaxed_in": "r²SCAN", "starting_structure": "a calculated one from the Alexandria database"}, "ground_state": {"method": "r²SCAN", "program": "dft", "energy_above_hull_meV_per_atom": 16, "magnetic_order": "antiferromagnetic", "kind_of_order_is_decided_in_this_method": false}, "notes_on_the_results": {"notes": ["With 2% less and more volume (steps of 0.02 in ln V), and the shape and atoms relaxed, in the same magnetic order, the pressure changes by +4.68 and −4.19 GPa, which is a bulk modulus of 222 GPa. Each 1% of volume changes a by 0.34% and c by 0.33%.", "The integral of the spin density's size, which is 0.16 μB per atom, changes by −3.19% when squeezed and by +3.28% when stretched, so d ln m/d ln V is 1.62.", "Its elastic constants didn't settle whether the structure is mechanically stable, and these results are for it with its symmetry kept.", "The remaining notes are on the crystal's structure and ground state.", "The magnetic order is undecided, since the lowest states are too close to rank with confidence.", "In its magnetic order, a distortion strains the crystal by up to 0.4% and shifts atoms by up to 0.02 Å, which is averaged out in the structure that is given."]}, "run_times": {"this_property": ["r²SCAN relaxation in a fixed cell, 6 runs (32 atoms, 200 k-points, spin-polarised): from 1.9 min (4 steps) to 10 min (3 steps) on 16 vCPUs, summing to 24 min."]}}